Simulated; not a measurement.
{"series": "The resistance of grain boundaries in Co (hcp): symmetric tilt about [1-100]", "what_changes": "the tilt angle, which is 0° on (0001). A member keeps its usual name, which may be another description of the same boundary.", "about": "These values are gathered from the members' own records, and the series may have further members that aren't given here. A pair of members is compared in the methods that have both. The methods disagree on it if two put it in opposite orders, each by more than any stated margin, and it's otherwise too close to tell if one is within that margin. Signs are counted likewise. A percentage is null where the mean size is within the margin. Agreement between methods doesn't show that they're right.", "quantities": [{"quantity": "the specific resistance at 300 K, in fΩ m²", "methods_and_checks": ["The resistance leaves out the perfect crystals' ballistic one. In a magnet each spin's resistance is found alone, and the two are combined in parallel. This method missed its lab check. As a share of what measured polycrystals show for each boundary crossed, which is itself uncertain by up to twofold, the median resistance of clean coincidence boundaries was about 90% in Al, 20% in Cu and 20% in Ni. Against less certain measurements it was about 50% in Au and 80% in Mo. Aluminium's coherent twin resisted 9 times as much as in its one measurement, in each of two programs. Earlier studies by this method missed too, as real boundaries in bulk metals resisted more than the calculated ones."], "members": [{"member": "(11-29)[1-100] symmetric tilt boundary, at 40°"}, {"member": "(11-28)[1-100] symmetric tilt boundary, at 44°"}, {"member": "(11-27)[1-100] symmetric tilt boundary, at 50°"}, {"member": "(11-26)[1-100] symmetric tilt boundary, at 57°"}, {"member": "(11-25)[1-100] symmetric tilt boundary, at 66°"}, {"member": "(11-24)[1-100] symmetric tilt boundary, at 78°"}, {"member": "(22-47)[1-100] symmetric tilt boundary, at 86°"}, {"member": "(11-23)[1-100] symmetric tilt boundary, at 95°"}, {"member": "(22-45)[1-100] symmetric tilt boundary, at 105°"}, {"member": "(11-22)[1-100] symmetric tilt boundary, at 117°"}, {"member": "(22-43)[1-100] symmetric tilt boundary, at 130°"}, {"member": "(11-21)[1-100] symmetric tilt boundary, at 146°"}, {"member": "(22-41)[1-100] symmetric tilt boundary, at 163°"}]}]}